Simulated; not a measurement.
{"formula": "ScZrZn4", "space_group": "F-43m", "property": "Bader charges", "method": {"name": "r²SCAN, with Bader's analysis of the density", "program": "our DFT code", "known_error": "In our tests on over 100 crystals, our DFT code's and VASP's mean charges of an element differed by 0.01 e in the median, and by about 0.3 e at most, in perchlorates, where our DFT code's match a calculation with all the electrons."}, "notes": ["A Bader charge is not an oxidation state: in a salt it's usually smaller, and in an alloy it also counts how the atoms share the space.", "Our own script averages the atoms' charges, and gives any maximum of the density on a bond between two like atoms of a non-metal or metalloid to those atoms.", "Electrons between the atoms, as in an electride, count as an atom's unless the density has a maximum there.", "The remaining notes are on the crystal's structure and ground state.", "r²SCAN can give a metal moments that are too large, or that the real one lacks, and can choose the wrong order."], "values": {"mean_charges_e": {"Sc": 1.38, "Zr": 1.07, "Zn": -0.61}, "mean_basin_volumes_Å3": {"Sc": 12.3, "Zr": 17.9, "Zn": 17.4}}, "structure": {"cell": {"a": 7.358}, "sites": [["Sc", "4a", 0, 0, 0], ["Zr", "4c", 0.25, 0.25, 0.25], ["Zn", "16e", 0.6248, 0.6248, 0.6248]], "relaxed_in": "r²SCAN", "starting_structure": "a calculated one from the Alexandria database"}, "ground_state": {"method": "r²SCAN", "program": "our DFT code", "energy_above_hull_meV_per_atom": 39, "magnetic_order": "ferromagnetic"}, "notes_on_the_results": {"notes": ["The remaining notes are on the crystal's structure and ground state.", "Another structure of this formula, one from Alexandria in space group Immm, lies 22 meV per atom below the crystal."]}, "run_times": {"this_property": ["Our DFT code, r²SCAN single point with Bader charges (6 atoms, 1,024 k-points, spin-polarised): 89 s on 4 vCPUs (Intel Xeon)."]}}